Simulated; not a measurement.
{"material": "PbHfO₃/La₀.₅Bi₀.₅In₀.₅Lu₀.₅O₃ on La₀.₅Bi₀.₅In₀.₅Lu₀.₅O₃(001)", "family": "junctions of perovskite oxides", "design": {"substrate": "La0.5Bi0.5In0.5Lu0.5O3", "face": "001", "first": "PbHfO3", "second": "La0.5Bi0.5In0.5Lu0.5O3"}, "junction": "PbHfO₃/La₀.₅Bi₀.₅In₀.₅Lu₀.₅O₃ on La₀.₅Bi₀.₅In₀.₅Lu₀.₅O₃(001)", "structure": "perovskite", "substrate": "La₀.₅Bi₀.₅In₀.₅Lu₀.₅O₃", "face": "(001)", "method": {"program": "dft", "version": "0.2.0 for most permittivities and relaxations of superlattices", "settings": "PAW at 520 eV. Each layer is relaxed in r²SCAN as a strained bulk crystal. Its band edges are those of a dielectric-dependent hybrid, which is PBE0 with its share of exact exchange set once to the inverse of the layer's electronic permittivity in r²SCAN. r²SCAN adds the shifts from a finer k-mesh and from spin–orbit coupling. The potentials at the atoms of an r²SCAN superlattice line up the two layers, whose middles are held while the interfaces relax, and the barriers are the mean of its two interfaces'."}, "check_against_measurements": {"summary": "The barrier for holes was compared with five measured junctions (Schafranek et al., 2011; Treske et al., 2015; Baniecki et al., 2017; Kim et al., 2019; Hoffmann et al., 2026), which are too few for a verdict. Two of the five are photoemission values that their authors think 0.3 and 0.4 eV too small, and two more junctions were left out since laboratories disagree. Its mean error was 0.58 eV in a value, more than the measured values' mean size of 0.34 eV, and 0.43 eV in a change between two junctions, which beats predicting no change (0.73 eV) only through one of the five. Two barriers calculated as 1.1 eV were measured as 0.16 and 0.30 eV, and one calculated as −0.54 eV as 0.15 eV. HSE06, which hadn't been chosen beforehand, did better on the same five, with 0.37 eV in a value and 0.16 eV in a change. The barrier for electrons did worse than predicting no change, with a mean error of 1.2 eV on six junctions, whose values were derived from valence offsets and gaps, or from tunnelling fits that their authors call underestimates (Kim et al., 2017 and 2019; Cho et al., 2021). Alloys and the gaps are unchecked.", "properties": {"barrier for holes": {"bar": "missed, with too few cases, an error in a change of 0.43 eV, against a bar of 0.35 and 0.73 for predicting no change, and an error in a value of 0.58 eV, against a bar of 0.17", "least_change_taken_as_resolved": "0.75 eV"}}, "failed": {"barrier for electrons": "an error in a change of 0.83 eV, against a bar of 0.13 and 0.27 for predicting no change"}}, "warnings": "An alloy is one small ordered cell, the interfaces are undoped, and the atoms don't vibrate. Whether a layer could be grown, or would relax its strain, separate or take another structure, is untested. Each bulk layer keeps a centre of inversion, so a ferroelectric is calculated unpolarised. The superlattice's free planes can polarise. In five junctions with a titanate, barring their moves in the plane changed the r²SCAN line-up by up to 0.05 eV. Relaxed in the DFT code's r²SCAN, eleven alloys' lattice constants lay from 0.1% below to 0.8% above the interpolated ones, so an alloy's strains can be out by that much. Two B cations in equal amounts are in rock-salt order, whose gap may be far from a random alloy's. The layers share an AO plane at one interface and a BO₂ plane at the other, and the barriers are the mean of the two. Those planes leave no charge even where the cations' valences differ, so any electron gas is left out.", "definitions": "The barrier for electrons is the second layer's conduction edge less the first's, and that for holes is the first's valence edge less the second's. Of the four methods, the last is the result, and the only one that the check against measurements speaks of. The substrate only sets the lattice in the plane. Strain is positive under tension, against a lattice that in an alloy is interpolated linearly between calculated ones.", "barriers_from_the_first_layer_into_the_second_eV": {"r²SCAN": {"electrons": 0.957, "holes": -0.121}, "HSE06": {"electrons": 1.032, "holes": 0.01}, "dielectric-dependent hybrid": {"electrons": 1.107, "holes": 0.12}, "that hybrid with spin–orbit coupling": {"electrons": 0.778, "holes": 0.091}}, "calculated_alignment": "between straddling and staggered, as one barrier is under 0.1 eV", "layers": [{"material": "PbHfO₃", "is_an_ordered_model_of_an_alloy": false, "strains_along_the_cell_vectors_in_the_plane_percent": [0.74, 0.74], "principal_strains_in_the_plane_percent": [0.74, 0.74], "strain_along_the_growth_percent": -0.72, "mean_bonds_A": {"Hf–O": 2.093}, "mean_B_O_B_angles_degrees": {"in the plane": 160.6, "across the plane": 158.1}, "electronic_permittivity_r2scan": 5.76, "share_of_exact_exchange": 0.174, "orbitals_of_the_edges_r2scan": {"valence": {"O 2p": 0.769, "Pb 6s": 0.22, "Pb 6p": 0.006}, "conduction": {"O 2s": 0.147, "O 2p": 0.053, "Hf 5s": 0.01, "Hf 5d": 0.053, "Pb 6p": 0.733}}, "gap_eV": {"r²SCAN": 2.864, "HSE06": 3.431, "dielectric-dependent hybrid": 3.587, "that hybrid with spin–orbit coupling": 3.246}, "structure_before_relaxing_A": {"symbols": ["O", "O", "O", "O", "O", "O", "O", "O", "O", "O", "O", "O", "Hf", "Hf", "Hf", "Hf", "Pb", "Pb", "Pb", "Pb"], "cell": [[5.857, 0.0, 0.0], [0.0, 5.857, 0.0], [0.0, 0.0, 8.185729]], "positions": [[1.317825, 1.610675, -0.204649], [4.246325, 1.317825, 0.204649], [1.610675, 4.539175, -0.204649], [4.539175, 4.246325, 0.204649], [0.292842, 0.0, 2.046432], [2.635658, 2.9285, 2.046432], [1.317825, 1.610675, 4.297514], [4.246325, 1.317825, 3.888215], [1.610675, 4.539175, 4.297514], [4.539175, 4.246325, 3.888215], [-0.292842, 0.0, 6.139297], [3.221342, 2.9285, 6.139297], [0.0, 0.0, 0.0], [2.9285, 2.9285, 0.0], [0.0, 0.0, 4.092864], [2.9285, 2.9285, 4.092864], [2.9285, 0.0, 2.046432], [0.0, 2.9285, 2.046432], [2.9285, 0.0, 6.139297], [0.0, 2.9285, 6.139297]]}, "structure_after_relaxing_A": {"symbols": ["O", "O", "O", "O", "O", "O", "O", "O", "O", "O", "O", "O", "Hf", "Hf", "Hf", "Hf", "Pb", "Pb", "Pb", "Pb"], "cell": [[5.857, 0.0, 0.0], [0.0, 5.857, 0.0], [0.0, 0.0, 8.16277]], "positions": [[1.345766, 1.581299, 7.850646], [4.274266, 1.347201, 0.312124], [1.582734, 4.509799, 7.850646], [4.511234, 4.275701, 0.312124], [0.394749, 0.017605, 2.040692], [2.533751, 2.946105, 2.040692], [1.345766, 1.581299, 4.393509], [4.274266, 1.347201, 3.769261], [1.582734, 4.509799, 4.393509], [4.511234, 4.275701, 3.769261], [5.462251, -0.017605, 6.122077], [3.323249, 2.910895, 6.122077], [0.0, 0.0, 0.0], [2.9285, 2.9285, 0.0], [0.0, 0.0, 4.081385], [2.9285, 2.9285, 4.081385], [2.999952, -0.025639, 2.040692], [-0.071452, 2.902861, 2.040692], [2.857048, 0.025639, 6.122077], [0.071452, 2.954139, 6.122077]]}}, {"material": "La₀.₅Bi₀.₅In₀.₅Lu₀.₅O₃", "is_an_ordered_model_of_an_alloy": true, "strains_along_the_cell_vectors_in_the_plane_percent": [0.0, 0.0], "principal_strains_in_the_plane_percent": [0.0, 0.0], "strain_along_the_growth_percent": 0.2, "mean_bonds_A": {"In–O": 2.186, "Lu–O": 2.212}, "mean_B_O_B_angles_degrees": {"in the plane": 141.5, "across the plane": 140.1}, "electronic_permittivity_r2scan": 5.0, "share_of_exact_exchange": 0.2, "orbitals_of_the_edges_r2scan": {"valence": {"O 2p": 0.773, "In 4d": 0.006, "Lu 4f": 0.048, "La 5p": 0.005, "La 5d": 0.016, "La 4f": 0.005, "Bi 6s": 0.123, "Bi 6p": 0.018}, "conduction": {"O 2s": 0.068, "O 2p": 0.162, "In 5p": 0.033, "Lu 5d": 0.075, "La 5d": 0.042, "La 4f": 0.011, "Bi 6s": 0.009, "Bi 6p": 0.589}}, "gap_eV": {"r²SCAN": 3.7, "HSE06": 4.472, "dielectric-dependent hybrid": 4.814, "that hybrid with spin–orbit coupling": 4.115}, "structure_before_relaxing_A": {"symbols": ["O", "O", "O", "O", "O", "O", "O", "O", "O", "O", "O", "O", "In", "Lu", "Lu", "In", "La", "Bi", "La", "Bi"], "cell": [[5.857, 0.0, 0.0], [0.0, 5.857, 0.0], [0.0, 0.0, 8.284]], "positions": [[1.317825, 1.610675, -0.207076], [4.246325, 1.317825, 0.207076], [1.610675, 4.539175, -0.207076], [4.539175, 4.246325, 0.207076], [0.292884, 0.0, 2.071], [2.635616, 2.9285, 2.071], [1.317825, 1.610675, 4.349076], [4.246325, 1.317825, 3.934924], [1.610675, 4.539175, 4.349076], [4.539175, 4.246325, 3.934924], [-0.292884, 0.0, 6.213], [3.221384, 2.9285, 6.213], [0.0, 0.0, 0.0], [2.9285, 2.9285, 0.0], [0.0, 0.0, 4.142], [2.9285, 2.9285, 4.142], [2.9285, 0.0, 2.071], [0.0, 2.9285, 2.071], [2.9285, 0.0, 6.213], [0.0, 2.9285, 6.213]]}, "structure_after_relaxing_A": {"symbols": ["O", "O", "O", "O", "O", "O", "O", "O", "O", "O", "O", "O", "In", "Lu", "Lu", "In", "La", "Bi", "La", "Bi"], "cell": [[5.857, 0.0, 0.0], [0.0, 5.857, 0.0], [0.014922, 0.024836, 8.300356]], "positions": [[1.113175, 1.834664, 7.733882], [4.007042, 1.08232, 0.429326], [1.86488, 4.799516, 7.87103], [4.758747, 4.047172, 0.566474], [0.659326, 0.247697, 2.057666], [2.162162, 3.177388, 2.083572], [1.14504, 1.821591, 4.749858], [3.982114, 1.108413, 3.755471], [1.889808, 4.773423, 4.544885], [4.726881, 4.060245, 3.550497], [5.212596, -0.222861, 6.24269], [3.70976, 2.704447, 6.216783], [0.0, -0.0, -0.0], [2.9285, 2.9285, -0.0], [0.007461, 0.012418, 4.150178], [2.935961, 2.940918, 4.150178], [2.962208, -0.248596, 2.088006], [-0.071945, 2.752625, 2.061909], [2.909713, 0.273431, 6.21235], [0.086867, 3.129211, 6.238447]]}}], "superlattice": {"thicknesses_A": {"La₀.₅Bi₀.₅In₀.₅Lu₀.₅O₃": 22.8, "PbHfO₃": 26.5}, "atoms_held": [1, 3, 6, 8, 11, 14, 17, 20, 23, 26, 29, 31, 34, 36, 39, 42, 45, 48, 51, 53, 56, 59, 63, 66, 70, 73, 76, 79, 82, 85, 89, 92, 95, 98, 102, 105, 108, 111, 115, 118], "structure_before_relaxing_A": {"symbols": ["O", "O", "O", "O", "O", "O", "O", "O", "O", "O", "O", "O", "O", "O", "O", "O", "O", "O", "O", "O", "O", "O", "O", "O", "O", "O", "O", "O", "O", "O", "O", "O", "O", "In", "In", "In", "Lu", "Lu", "Lu", "Lu", "Lu", "In", "In", "In", "La", "La", "La", "Bi", "Bi", "Bi", "La", "La", "Bi", "Bi", "Bi", "O", "O", "O", "O", "O", "O", "O", "O", "O", "O", "O", "O", "O", "O", "O", "O", "O", "O", "O", "O", "O", "O", "O", "O", "O", "O", "O", "O", "O", "O", "O", "O", "O", "O", "O", "O", "O", "O", "O", "Hf", "Hf", "Hf", "Hf", "Hf", "Hf", "Hf", "Hf", "Hf", "Hf", "Hf", "Hf", "Hf", "Pb", "Pb", "Pb", "Pb", "Pb", "Pb", "Pb", "Pb", "Pb", "Pb", "Pb", "Pb", "Pb"], "cell": [[5.857, 0.0, 0.0], [0.0, 5.857, 0.0], [0.041035, 0.068299, 49.354982]], "positions": [[1.139289, 1.878127, 48.788508], [1.113175, 1.834664, 7.733882], [1.128097, 1.8595, 16.034238], [4.021964, 1.107156, 8.729682], [4.036886, 1.131992, 17.030038], [1.890994, 4.842979, 48.925656], [1.86488, 4.799516, 7.87103], [1.879802, 4.824352, 16.171386], [4.773669, 4.072008, 8.86683], [4.788591, 4.096844, 17.167186], [0.659326, 0.247697, 2.057666], [0.674248, 0.272533, 10.358022], [0.68917, 0.297369, 18.658378], [2.162162, 3.177388, 2.083572], [2.177084, 3.202224, 10.383928], [2.192006, 3.22706, 18.684284], [1.14504, 1.821591, 4.749858], [1.159962, 1.846427, 13.050214], [1.174884, 1.871263, 21.35057], [3.982114, 1.108413, 3.755471], [3.997036, 1.133249, 12.055827], [4.011958, 1.158085, 20.356183], [1.889808, 4.773423, 4.544885], [1.90473, 4.798259, 12.845241], [1.919652, 4.823095, 21.145597], [4.726881, 4.060245, 3.550497], [4.741803, 4.085081, 11.850853], [4.756725, 4.109917, 20.151209], [5.212596, 5.634139, 6.24269], [5.227518, 5.658975, 14.543046], [3.70976, 2.704447, 6.216783], [3.724682, 2.729283, 14.517139], [3.739604, 2.754119, 22.817495], [0.0, 0.0, 0.0], [0.014922, 0.024836, 8.300356], [0.029844, 0.049672, 16.600712], [2.943422, 2.953336, 8.300356], [2.958344, 2.978172, 16.600712], [0.007461, 0.012418, 4.150178], [0.022383, 0.037254, 12.450534], [0.037305, 0.06209, 20.75089], [2.935961, 2.940918, 4.150178], [2.950883, 2.965754, 12.450534], [2.965805, 2.99059, 20.75089], [2.962208, 5.608404, 2.088006], [2.97713, 5.63324, 10.388362], [2.992052, 5.658076, 18.688718], [5.785055, 2.752625, 2.061909], [5.799977, 2.777461, 10.362265], [5.814899, 2.802297, 18.662621], [2.909713, 0.273431, 6.21235], [2.924635, 0.298267, 14.512706], [0.086867, 3.129211, 6.238447], [0.101789, 3.154047, 14.538803], [0.116711, 3.178883, 22.839159], [1.386802, 1.649598, 24.554548], [1.386802, 1.649598, 32.717318], [1.386802, 1.649598, 40.880088], [4.315301, 1.4155, 25.178796], [4.315301, 1.4155, 33.341566], [4.315301, 1.4155, 41.504336], [4.274266, 1.347201, 0.312124], [1.62377, 4.578098, 24.554548], [1.623769, 4.578098, 32.717318], [1.62377, 4.578098, 40.880088], [4.552269, 4.344, 25.178796], [4.552269, 4.344, 33.341566], [4.552269, 4.344, 41.504336], [4.511234, 4.275701, 0.312124], [0.435785, 0.085904, 26.907364], [0.435785, 0.085904, 35.070134], [0.435785, 0.085904, 43.232904], [2.574787, 3.014404, 26.907364], [2.574787, 3.014404, 35.070134], [2.574786, 3.014404, 43.232904], [1.386802, 1.649598, 29.260181], [1.386802, 1.649598, 37.422951], [1.386802, 1.649598, 45.585721], [4.315301, 1.4155, 28.635933], [4.315301, 1.4155, 36.798703], [4.315301, 1.4155, 44.961473], [1.62377, 4.578098, 29.260181], [1.623769, 4.578098, 37.422951], [1.62377, 4.578098, 45.585721], [4.552269, 4.344, 28.635933], [4.552269, 4.344, 36.798703], [4.552269, 4.344, 44.961473], [5.503287, 0.050694, 22.825979], [5.503287, 0.050694, 30.988749], [5.503287, 5.907694, 39.151519], [5.503287, 5.907694, 47.314289], [3.364284, 2.979194, 30.988749], [3.364284, 2.979194, 39.151519], [3.364284, 2.979194, 47.314289], [0.041036, 0.068299, 24.866672], [0.041036, 0.068299, 33.029442], [0.041036, 0.068299, 41.192212], [2.969536, 2.996799, 24.866672], [2.969536, 2.996799, 33.029442], [2.969535, 2.996799, 41.192212], [2.9285, 2.9285, 0.0], [0.041036, 0.068299, 28.948057], [0.041036, 0.068299, 37.110827], [0.041036, 0.068299, 45.273597], [2.969536, 2.996799, 28.948057], [2.969536, 2.996799, 37.110827], [2.969535, 2.996799, 45.273597], [3.040988, 0.04266, 26.907364], [3.040988, 5.89966, 35.070134], [3.040987, 5.89966, 43.232904], [5.826584, 2.97116, 26.907364], [5.826584, 2.97116, 35.070134], [5.826584, 2.97116, 43.232904], [2.898084, 0.093938, 22.825979], [2.898083, 0.093938, 30.988749], [2.898084, 0.093938, 39.151519], [2.898084, 0.093938, 47.314289], [0.112488, 3.022438, 30.988749], [0.112488, 3.022438, 39.151519], [0.112488, 3.022438, 47.314289]]}, "structure_after_relaxing_A": {"symbols": ["O", "O", "O", "O", "O", "O", "O", "O", "O", "O", "O", "O", "O", "O", "O", "O", "O", "O", "O", "O", "O", "O", "O", "O", "O", "O", "O", "O", "O", "O", "O", "O", "O", "In", "In", "In", "Lu", "Lu", "Lu", "Lu", "Lu", "In", "In", "In", "La", "La", "La", "Bi", "Bi", "Bi", "La", "La", "Bi", "Bi", "Bi", "O", "O", "O", "O", "O", "O", "O", "O", "O", "O", "O", "O", "O", "O", "O", "O", "O", "O", "O", "O", "O", "O", "O", "O", "O", "O", "O", "O", "O", "O", "O", "O", "O", "O", "O", "O", "O", "O", "O", "Hf", "Hf", "Hf", "Hf", "Hf", "Hf", "Hf", "Hf", "Hf", "Hf", "Hf", "Hf", "Hf", "Pb", "Pb", "Pb", "Pb", "Pb", "Pb", "Pb", "Pb", "Pb", "Pb", "Pb", "Pb", "Pb"], "cell": [[5.857, 0.0, 0.0], [0.0, 5.857, 0.0], [0.041035, 0.068299, 49.354982]], "positions": [[1.196168, 1.943468, 49.173142], [1.113175, 1.834664, 7.733882], [1.101513, 1.880035, 16.048347], [4.021964, 1.107156, 8.729682], [3.993661, 1.132683, 16.984776], [1.934124, 4.829341, 49.20208], [1.86488, 4.799516, 7.87103], [1.849113, 4.839072, 16.184156], [4.773669, 4.072008, 8.86683], [4.690623, 4.184613, 17.296295], [0.61849, 0.308633, 2.104905], [0.674248, 0.272533, 10.358022], [0.656397, 0.394968, 18.630978], [2.263728, 3.147139, 2.063909], [2.177084, 3.202224, 10.383928], [2.218697, 3.233056, 18.681024], [1.175624, 1.81049, 4.75769], [1.159962, 1.846427, 13.050214], [0.987813, 2.049933, 21.039731], [4.019984, 1.121597, 3.755558], [3.997036, 1.133249, 12.055827], [4.050659, 1.2266, 20.251968], [1.919552, 4.787191, 4.503653], [1.90473, 4.798259, 12.845241], [1.880722, 4.844883, 21.039298], [4.717457, 4.071208, 3.549397], [4.741803, 4.085081, 11.850853], [4.855528, 4.038762, 20.517899], [5.211876, 5.642584, 6.258065], [5.227518, 5.658975, 14.543046], [3.719317, 2.695421, 6.224756], [3.724682, 2.729283, 14.517139], [3.542114, 3.084867, 22.832501], [0.034074, -0.034852, 0.057607], [0.014922, 0.024836, 8.300356], [-0.008961, 0.047765, 16.588885], [2.943422, 2.953336, 8.300356], [2.973969, 2.999367, 16.601953], [0.002629, -0.01675, 4.176279], [0.022383, 0.037254, 12.450534], [0.043786, 0.142628, 20.723448], [2.967011, 2.942589, 4.149088], [2.950883, 2.965754, 12.450534], [2.900419, 2.953958, 20.752045], [2.972096, 5.609005, 2.128975], [2.97713, 5.63324, 10.388362], [2.973314, 5.675012, 18.639672], [5.790677, 2.672933, 1.97462], [5.799977, 2.777461, 10.362265], [5.886997, 2.737102, 18.781042], [2.909839, 0.273364, 6.212698], [2.924635, 0.298267, 14.512706], [0.092795, 3.104987, 6.225386], [0.101789, 3.154047, 14.538803], [-0.125092, 3.38077, 22.598071], [1.418996, 1.637097, 24.558318], [1.386802, 1.649598, 32.717318], [1.486752, 1.575899, 40.881344], [4.370266, 1.450583, 25.16962], [4.315301, 1.4155, 33.341566], [4.487564, 1.616936, 41.47526], [4.139784, 1.343194, 0.541662], [1.676955, 4.595793, 24.540975], [1.623769, 4.578098, 32.717318], [1.518238, 4.50476, 40.879598], [4.553244, 4.364007, 25.216527], [4.552269, 4.344, 33.341566], [4.370735, 4.54782, 41.472921], [4.602634, 4.150749, 0.543345], [0.455734, -0.065927, 26.909541], [0.435785, 0.085904, 35.070134], [0.367107, 0.23873, 43.242223], [2.625579, 3.130627, 26.90165], [2.574787, 3.014404, 35.070134], [2.634971, 3.167947, 43.240591], [1.446753, 1.595107, 29.251978], [1.386802, 1.649598, 37.422951], [1.427626, 1.64656, 45.530167], [4.38187, 1.466706, 28.671496], [4.315301, 1.4155, 36.798703], [4.469493, 1.621849, 45.009616], [1.59278, 4.530468, 29.277805], [1.623769, 4.578098, 37.422951], [1.576359, 4.576795, 45.538988], [4.509732, 4.392016, 28.618504], [4.552269, 4.344, 36.798703], [4.380477, 4.546519, 45.026954], [5.495952, -0.221307, 22.859667], [5.525059, -0.042696, 30.987042], [5.503287, 5.907694, 39.151519], [5.551042, 6.151619, 47.327084], [3.372209, 3.092219, 30.989039], [3.364284, 2.979194, 39.151519], [3.273019, 3.149657, 47.36044], [0.061069, 0.132794, 24.901877], [0.041036, 0.068299, 33.029442], [0.031245, 0.05428, 41.179104], [2.946649, 2.956563, 24.876412], [2.969536, 2.996799, 33.029442], [2.974108, 2.984876, 41.177964], [2.889095, 2.917287, 0.04234], [0.044672, 0.098181, 28.953654], [0.041036, 0.068299, 37.110827], [0.039153, 0.023899, 45.288217], [2.973072, 2.949395, 28.955831], [2.969536, 2.996799, 37.110827], [2.956924, 2.963127, 45.277995], [3.039039, -0.132381, 26.889562], [3.040988, 5.89966, 35.070134], [3.027515, 5.656186, 43.244876], [5.783887, 3.125936, 26.894321], [5.826584, 2.97116, 35.070134], [5.826891, 2.716414, 43.24597], [2.895796, 0.019502, 22.847321], [2.893779, -0.029715, 30.97029], [2.898084, 0.093938, 39.151519], [2.936671, -0.149795, 47.281134], [0.110346, 3.095212, 30.982622], [0.112488, 3.022438, 39.151519], [0.048167, 2.718833, 47.272275]]}}, "run_times": ["r²SCAN relaxation of a strained layer in the DFT code, 4 runs (20 atoms): 70 to 155 s each on 16 vCPUs (AMD EPYC, Intel Xeon).", "r²SCAN bands and permittivity of a strained layer in the DFT code, 2 runs (20 atoms): 200 to 257 s each on 16 vCPUs (Intel Xeon).", "r²SCAN, HSE06, dielectric-dependent hybrid and spin–orbit levels of a strained layer in the DFT code, 2 runs (20 atoms): 288 to 338 s each on 16 vCPUs (AMD EPYC, Intel Xeon).", "r²SCAN relaxation of the superlattice (120 atoms): 777 s on 16 vCPUs (Intel Xeon)."]}